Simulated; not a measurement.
{"formula": "La2CuGe", "space_group": "P2_1/m", "property": "Bader charges", "method": {"name": "r²SCAN, with Bader's analysis of the density", "program": "our DFT code", "known_error": "In our tests on over 100 crystals, our DFT code's and VASP's mean charges of an element differed by 0.01 e in the median, and by about 0.3 e at most, in perchlorates, where our DFT code's match a calculation with all the electrons."}, "notes": ["Sites are numbered by element in the order of the structure's list, and are given only where an element's atoms differ by 0.05 e or more.", "A Bader charge is not an oxidation state: in a salt it's usually smaller, and in an alloy it also counts how the atoms share the space.", "Our own script averages the atoms' charges, and gives any maximum of the density on a bond between two like atoms of a non-metal or metalloid to those atoms.", "Electrons between the atoms, as in an electride, count as an atom's unless the density has a maximum there.", "The remaining notes are on the crystal's structure and ground state.", "r²SCAN can give a metal moments that are too large, or that the real one lacks, and can choose the wrong order."], "caution": "The crystal's structure or ground state is in some doubt; see the notes after the results.", "values": {"mean_charges_e": {"La": 1.23, "Cu": -0.94, "Ge": -1.51}, "charges_of_unlike_sites_e": {"La1": 1.29, "La2": 1.17}, "mean_basin_volumes_Å3": {"La": 26.3, "Cu": 22.8, "Ge": 29.9}}, "structure": {"cell": {"a": 6.211, "b": 4.286, "c": 8.463, "beta": 110.69}, "sites": [["La", "2e", 0.2124, 0.25, 0.4098], ["La", "2e", 0.2233, 0.25, 0.9454], ["Cu", "2e", 0.5944, 0.25, 0.7718], ["Ge", "2e", 0.6595, 0.25, 0.2945]], "relaxed_in": "r²SCAN", "starting_structure": "a calculated one from the Alexandria database"}, "ground_state": {"method": "r²SCAN", "program": "our DFT code", "energy_above_hull_meV_per_atom": 71, "magnetic_order": "antiferromagnetic", "kind_of_order_is_decided_in_this_method": false}, "notes_on_the_results": {"notes": ["The remaining notes are on the crystal's structure and ground state.", "The magnetic order is undecided, since the lowest states are too close to rank with confidence."]}, "run_times": {"this_property": ["Our DFT code, r²SCAN single point with Bader charges (16 atoms, 216 k-points, spin-polarised): 89 s on 16 vCPUs (AMD EPYC)."]}}